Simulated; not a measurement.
{"formula": "SrLaPt2Ga2", "space_group": "P-3m1", "property": "Bader charges", "method": {"name": "r²SCAN, with Bader's analysis of the density", "program": "our DFT code", "known_error": "In our tests on over 100 crystals, our DFT code's and VASP's mean charges of an element differed by 0.01 e in the median, and by about 0.3 e at most, in perchlorates, where our DFT code's match a calculation with all the electrons."}, "notes": ["A Bader charge is not an oxidation state: in a salt it's usually smaller, and in an alloy it also counts how the atoms share the space.", "Our own script averages the atoms' charges, and gives any maximum of the density on a bond between two like atoms of a non-metal or metalloid to those atoms.", "Electrons between the atoms, as in an electride, count as an atom's unless the density has a maximum there.", "The values leave out spin–orbit coupling."], "structure": {"cell": {"a": 4.394, "c": 8.439}, "sites": [["Sr", "1a", 0, 0, 0], ["La", "1b", 0, 0, 0.5], ["Pt", "2d", "1/3", "2/3", 0.2697], ["Ga", "2d", "1/3", "2/3", 0.7438]], "relaxed_in": "r²SCAN", "starting_structure": "a calculated one from the Alexandria database"}, "values": {"mean_charges_e": {"Sr": 1.41, "La": 1.61, "Pt": -1.56, "Ga": 0.06}, "mean_basin_volumes_Å3": {"Sr": 19.4, "La": 21.2, "Pt": 30.6, "Ga": 19.6}}, "ground_state": {"method": "r²SCAN", "program": "our DFT code", "energy_above_hull_meV_per_atom": 19, "magnetic_order": "none"}, "run_times": {"this_property": ["Our DFT code, r²SCAN single point with Bader charges (6 atoms, 726 k-points): 21 s on 4 vCPUs (AMD EPYC)."]}}